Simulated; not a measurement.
{"material": "amorphous Hf₀.₅Si₀.₅O₁.₇₁N₀.₁₉ on 4H-SiC", "family": "amorphous insulators on GaN and silicon carbide", "design": {"channel": "4H-SiC", "host": "Hf", "guest": "Si", "share": 0.5, "nitrogen": 0.1}, "what": "one periodic stack of amorphous Hf₀.₅Si₀.₅O₁.₇₁N₀.₁₉ and 4H-SiC(0001), with two interfaces", "formula": "Hf18C120H24N8O72Si138", "method": "Quenched from the melt with the learned potential PET-MAD, and partly relaxed in r²SCAN with the channel's inner planes held. The barriers use this stack's line-up, HSE06 edges for the channel, and dielectric-dependent PBE0 edges for the vibrating glass. The channel is two mirrored halves, whose backs are capped with hydrogen and face each other across a gap.", "check_against_measurements": {"summary": "Barriers for holes were compared with 18 photoemission values from three groups, mostly of simple oxides on GaN. A change of insulator within one group's values was 0.63 eV off, against 1.03 eV for predicting no change, but among the metal oxides alone it was hardly better than predicting no change. Barriers for electrons failed the same check (1.6 eV off, no better than no change), and oxynitrides, the interface's own dipole and the other properties are unchecked.", "properties": {"barrier for holes": {"bar": "missed, with an error in a change of 0.63 eV, where 0.5 was allowed and predicting no change gives 1.03", "least_change_taken_as_resolved": "0.65 eV"}}, "failed": {"barrier for electrons": "an error in a change of 1.63 eV, against a bar of 0.50 and 1.60 for predicting no change"}}, "known_limit": "Against 12 measured cases on GaN and SiC, ten of this method's conduction edges were within about 0.8 eV, as often high as low. MgO's was about 3 eV too low, and that of an oxide of Al and Ti 1.5 eV too high. So a change in the barrier for electrons between insulators was no better than predicting none.", "caveats": ["By our own rule, a cell is partly crystallised if its cations' strongest Bragg peak is over half a perfect crystal's. Glassy ones have 0.15 to 0.4 of it, and some lie between.", "The hybrid's gaps of these glasses can miss those of real films by about 2 eV either way. Silica's is 9.9 eV against a measured 8.9 (Afanas'ev and Stesmans, 2000), and MgO's barriers on GaN are 2.3 eV for holes and 0.1 for electrons, against a measured 1.2 and 2.8 (Supardan and colleagues, 2019)."], "against_photoemission": "This very pair wasn't compared. In the check's Al₂Hf₂O₇ on 4H-SiC, the insulator's conduction edge over the channel's valence edge is 0.24 eV below one group's measured value, and the barrier for holes is 1.01 eV above one group's measured value. In the check's HfO₂ on 4H-SiC, the insulator's conduction edge over the channel's valence edge is 0.23 eV above one group's measured value, and the barrier for holes is 0.57 eV above one group's measured value. In the check's SiO₂ on 4H-SiC, the insulator's conduction edge over the channel's valence edge is 0.13 eV above one group's measured value, and the barrier for holes is 0.88 eV above one group's measured value. Nitrogen moves the valence edge, and this design may miss by another amount.", "quench_ps": 13.8, "partly_crystallised": false, "strongest_bragg_peak_of_the_cations": 0.185, "barriers_ev": {"electrons": 1.577, "holes": 1.632}, "r2scan_gap_at_one_k_point_ev": 3.03, "largest_force_left_ev_angstrom": 0.055, "structure_from_learned_potential": {"lattice_angstrom": [[9.228, 5.328, 0.0], [-9.228, 5.328, 0.0], [0.0, 0.0, 46.503]], "sites_fractional": [["Si", 0.9985, 0.5033, 0.5875], ["Si", 0.1703, 0.8404, 0.5893], ["Si", 0.9994, 0.0021, 0.5886], ["Si", 0.1655, 0.34, 0.5899], ["Si", 0.3375, 0.6732, 0.5903], ["Si", 0.3359, 0.1706, 0.5889], ["Si", 0.5016, 0.5066, 0.5913], ["Si", 0.6694, 0.8413, 0.5885], ["Si", 0.5001, 0.0053, 0.5884], ["Si", 0.6681, 0.3407, 0.5902], ["Si", 0.8325, 0.6705, 0.5904], ["Si", 0.8364, 0.173, 0.5884], ["C", 0.1689, 0.6717, 0.5767], ["C", 0.3343, 0.0045, 0.5744], ["C", 0.1675, 0.1716, 0.5771], ["C", 0.3344, 0.5041, 0.577], ["C", 0.5022, 0.8389, 0.5757], ["C", 0.5006, 0.3391, 0.5765], ["C", 0.6667, 0.6722, 0.5763], ["C", 0.8349, 0.0052, 0.5748], ["C", 0.6683, 0.1724, 0.5766], ["C", 0.8332, 0.5053, 0.5754], ["C", 0.0011, 0.836, 0.5765], ["C", 0.0009, 0.3375, 0.5744], ["Si", 0.1673, 0.6677, 0.5355], ["Si", 0.3334, 0.0007, 0.5346], ["Si", 0.1668, 0.1677, 0.5356], ["Si", 0.3336, 0.5006, 0.5358], ["Si", 0.5003, 0.834, 0.5351], ["Si", 0.5001, 0.3346, 0.5356], ["Si", 0.6664, 0.6673, 0.5355], ["Si", 0.8334, 0.0007, 0.5347], ["Si", 0.6669, 0.1679, 0.5354], ["Si", 0.8329, 0.5008, 0.5352], ["Si", 1.0, 0.8334, 0.5354], ["Si", 0.0001, 0.3337, 0.5346], ["C", 0.1667, 0.5, 0.5217], ["C", 0.3333, 0.8333, 0.5217], ["C", 0.1667, 1.0, 0.5217], ["C", 0.3333, 0.3333, 0.5217], ["C", 0.5, 0.6667, 0.5217], ["C", 0.5, 0.1667, 0.5217], ["C", 0.6667, 0.5, 0.5217], ["C", 0.8333, 0.8333, 0.5217], ["C", 0.6667, 1.0, 0.5217], ["C", 0.8333, 0.3333, 0.5217], ["C", 0.0, 0.6667, 0.5217], ["C", 0.0, 0.1667, 0.5217], ["Si", 0.1667, 0.5, 0.481], ["Si", 0.3333, 0.8333, 0.481], ["Si", 0.1667, 1.0, 0.481], ["Si", 0.3333, 0.3333, 0.481], ["Si", 0.5, 0.6667, 0.481], ["Si", 0.5, 0.1667, 0.481], ["Si", 0.6667, 0.5, 0.481], ["Si", 0.8333, 0.8333, 0.481], ["Si", 0.6667, 1.0, 0.481], ["Si", 0.8333, 0.3333, 0.481], ["Si", 0.0, 0.6667, 0.481], ["Si", 0.0, 0.1667, 0.481], ["C", 0.1667, 0.6667, 0.4675], ["C", 0.3333, 0.0, 0.4675], ["C", 0.1667, 0.1667, 0.4675], ["C", 0.3333, 0.5, 0.4675], ["C", 0.5, 0.8333, 0.4675], ["C", 0.5, 0.3333, 0.4675], ["C", 0.6667, 0.6667, 0.4675], ["C", 0.8333, 0.0, 0.4675], ["C", 0.6667, 0.1667, 0.4675], ["C", 0.8333, 0.5, 0.4675], ["C", 0.0, 0.8333, 0.4675], ["C", 0.0, 0.3333, 0.4675], ["Si", 0.1667, 0.6667, 0.4269], ["Si", 0.3333, 0.0, 0.4269], ["Si", 0.1667, 0.1667, 0.4269], ["Si", 0.3333, 0.5, 0.4269], ["Si", 0.5, 0.8333, 0.4269], ["Si", 0.5, 0.3333, 0.4269], ["Si", 0.6667, 0.6667, 0.4269], ["Si", 0.8333, 0.0, 0.4269], ["Si", 0.6667, 0.1667, 0.4269], ["Si", 0.8333, 0.5, 0.4269], ["Si", 0.0, 0.8333, 0.4269], ["Si", 0.0, 0.3333, 0.4269], ["C", 1.0, 0.5, 0.4135], ["C", 0.1667, 0.8333, 0.4135], ["C", 0.0, 0.0, 0.4135], ["C", 0.1667, 0.3333, 0.4135], ["C", 0.3333, 0.6667, 0.4135], ["C", 0.3333, 0.1667, 0.4135], ["C", 0.5, 0.5, 0.4135], ["C", 0.6667, 0.8333, 0.4135], ["C", 0.5, 1.0, 0.4135], ["C", 0.6667, 0.3333, 0.4135], ["C", 0.8333, 0.6667, 0.4135], ["C", 0.8333, 0.1667, 0.4135], ["Si", 1.0, 0.5, 0.3727], ["Si", 0.1667, 0.8333, 0.3727], ["Si", 0.0, 0.0, 0.3727], ["Si", 0.1667, 0.3333, 0.3727], ["Si", 0.3333, 0.6667, 0.3727], ["Si", 0.3333, 0.1667, 0.3727], ["Si", 0.5, 0.5, 0.3727], ["Si", 0.6667, 0.8333, 0.3727], ["Si", 0.5, 1.0, 0.3727], ["Si", 0.6667, 0.3333, 0.3727], ["Si", 0.8333, 0.6667, 0.3727], ["Si", 0.8333, 0.1667, 0.3727], ["C", 0.1667, 0.6667, 0.3592], ["C", 0.3333, 0.0, 0.3592], ["C", 0.1667, 0.1667, 0.3592], ["C", 0.3333, 0.5, 0.3592], ["C", 0.5, 0.8333, 0.3592], ["C", 0.5, 0.3333, 0.3592], ["C", 0.6667, 0.6667, 0.3592], ["C", 0.8333, 0.0, 0.3592], ["C", 0.6667, 0.1667, 0.3592], ["C", 0.8333, 0.5, 0.3592], ["C", 0.0, 0.8333, 0.3592], ["C", 0.0, 0.3333, 0.3592], ["H", 0.1667, 0.6667, 0.3362], ["H", 0.3333, 0.0, 0.3362], ["H", 0.1667, 0.1667, 0.3362], ["H", 0.3333, 0.5, 0.3362], ["H", 0.5, 0.8333, 0.3362], ["H", 0.5, 0.3333, 0.3362], ["H", 0.6667, 0.6667, 0.3362], ["H", 0.8333, 0.0, 0.3362], ["H", 0.6667, 0.1667, 0.3362], ["H", 0.8333, 0.5, 0.3362], ["H", 0.0, 0.8333, 0.3362], ["H", 0.0, 0.3333, 0.3362], ["Si", 0.9944, 0.4996, 0.9994], ["Si", 0.1648, 0.8368, 0.9989], ["Si", 0.004, 0.0027, 0.0], ["Si", 0.1678, 0.3347, 0.0008], ["Si", 0.3311, 0.6617, 0.9989], ["Si", 0.3345, 0.1699, 0.0028], ["Si", 0.4958, 0.4995, 0.9999], ["Si", 0.6669, 0.8378, 0.9987], ["Si", 0.5021, 0.0016, 0.0002], ["Si", 0.6645, 0.3329, 0.0], ["Si", 0.8312, 0.6649, 0.0015], ["Si", 0.8321, 0.1667, 0.9998], ["C", 0.1655, 0.6679, 0.0113], ["C", 0.334, 0.9993, 0.0134], ["C", 0.1662, 0.168, 0.0144], ["C", 0.3322, 0.5005, 0.0149], ["C", 0.4979, 0.8325, 0.0123], ["C", 0.5013, 0.3369, 0.0143], ["C", 0.6644, 0.6692, 0.0122], ["C", 0.835, 0.0009, 0.0128], ["C", 0.6661, 0.1666, 0.0138], ["C", 0.8307, 0.4986, 0.0148], ["C", 0.9992, 0.8339, 0.0136], ["C", 0.9986, 0.3339, 0.0124], ["Si", 0.1664, 0.667, 0.0533], ["Si", 0.3336, 0.9993, 0.0542], ["Si", 0.1662, 0.167, 0.0546], ["Si", 0.3333, 0.5001, 0.0546], ["Si", 0.4995, 0.8329, 0.0537], ["Si", 0.5007, 0.3346, 0.0545], ["Si", 0.6659, 0.6673, 0.0537], ["Si", 0.8336, 1.0, 0.0539], ["Si", 0.6666, 0.1668, 0.0543], ["Si", 0.8328, 0.4994, 0.0546], ["Si", 0.0001, 0.8334, 0.0542], ["Si", 0.9994, 0.3335, 0.0538], ["C", 0.1667, 0.5, 0.0676], ["C", 0.3333, 0.8333, 0.0676], ["C", 0.1667, 1.0, 0.0676], ["C", 0.3333, 0.3333, 0.0676], ["C", 0.5, 0.6667, 0.0676], ["C", 0.5, 0.1667, 0.0676], ["C", 0.6667, 0.5, 0.0676], ["C", 0.8333, 0.8333, 0.0676], ["C", 0.6667, 1.0, 0.0676], ["C", 0.8333, 0.3333, 0.0676], ["C", 0.0, 0.6667, 0.0676], ["C", 0.0, 0.1667, 0.0676], ["Si", 0.1667, 0.5, 0.1083], ["Si", 0.3333, 0.8333, 0.1083], ["Si", 0.1667, 1.0, 0.1083], ["Si", 0.3333, 0.3333, 0.1083], ["Si", 0.5, 0.6667, 0.1083], ["Si", 0.5, 0.1667, 0.1083], ["Si", 0.6667, 0.5, 0.1083], ["Si", 0.8333, 0.8333, 0.1083], ["Si", 0.6667, 1.0, 0.1083], ["Si", 0.8333, 0.3333, 0.1083], ["Si", 0.0, 0.6667, 0.1083], ["Si", 0.0, 0.1667, 0.1083], ["C", 0.1667, 0.6667, 0.1219], ["C", 0.3333, 0.0, 0.1219], ["C", 0.1667, 0.1667, 0.1219], ["C", 0.3333, 0.5, 0.1219], ["C", 0.5, 0.8333, 0.1219], ["C", 0.5, 0.3333, 0.1219], ["C", 0.6667, 0.6667, 0.1219], ["C", 0.8333, 0.0, 0.1219], ["C", 0.6667, 0.1667, 0.1219], ["C", 0.8333, 0.5, 0.1219], ["C", 0.0, 0.8333, 0.1219], ["C", 0.0, 0.3333, 0.1219], ["Si", 0.1667, 0.6667, 0.1624], ["Si", 0.3333, 0.0, 0.1624], ["Si", 0.1667, 0.1667, 0.1624], ["Si", 0.3333, 0.5, 0.1624], ["Si", 0.5, 0.8333, 0.1624], ["Si", 0.5, 0.3333, 0.1624], ["Si", 0.6667, 0.6667, 0.1624], ["Si", 0.8333, 0.0, 0.1624], ["Si", 0.6667, 0.1667, 0.1624], ["Si", 0.8333, 0.5, 0.1624], ["Si", 0.0, 0.8333, 0.1624], ["Si", 0.0, 0.3333, 0.1624], ["C", 1.0, 0.5, 0.1759], ["C", 0.1667, 0.8333, 0.1759], ["C", 0.0, 0.0, 0.1759], ["C", 0.1667, 0.3333, 0.1759], ["C", 0.3333, 0.6667, 0.1759], ["C", 0.3333, 0.1667, 0.1759], ["C", 0.5, 0.5, 0.1759], ["C", 0.6667, 0.8333, 0.1759], ["C", 0.5, 1.0, 0.1759], ["C", 0.6667, 0.3333, 0.1759], ["C", 0.8333, 0.6667, 0.1759], ["C", 0.8333, 0.1667, 0.1759], ["Si", 1.0, 0.5, 0.2166], ["Si", 0.1667, 0.8333, 0.2166], ["Si", 0.0, 0.0, 0.2166], ["Si", 0.1667, 0.3333, 0.2166], ["Si", 0.3333, 0.6667, 0.2166], ["Si", 0.3333, 0.1667, 0.2166], ["Si", 0.5, 0.5, 0.2166], ["Si", 0.6667, 0.8333, 0.2166], ["Si", 0.5, 1.0, 0.2166], ["Si", 0.6667, 0.3333, 0.2166], ["Si", 0.8333, 0.6667, 0.2166], ["Si", 0.8333, 0.1667, 0.2166], ["C", 0.1667, 0.6667, 0.2301], ["C", 0.3333, 0.0, 0.2301], ["C", 0.1667, 0.1667, 0.2301], ["C", 0.3333, 0.5, 0.2301], ["C", 0.5, 0.8333, 0.2301], ["C", 0.5, 0.3333, 0.2301], ["C", 0.6667, 0.6667, 0.2301], ["C", 0.8333, 0.0, 0.2301], ["C", 0.6667, 0.1667, 0.2301], ["C", 0.8333, 0.5, 0.2301], ["C", 0.0, 0.8333, 0.2301], ["C", 0.0, 0.3333, 0.2301], ["H", 0.1667, 0.6667, 0.2531], ["H", 0.3333, 0.0, 0.2531], ["H", 0.1667, 0.1667, 0.2531], ["H", 0.3333, 0.5, 0.2531], ["H", 0.5, 0.8333, 0.2531], ["H", 0.5, 0.3333, 0.2531], ["H", 0.6667, 0.6667, 0.2531], ["H", 0.8333, 0.0, 0.2531], ["H", 0.6667, 0.1667, 0.2531], ["H", 0.8333, 0.5, 0.2531], ["H", 0.0, 0.8333, 0.2531], ["H", 0.0, 0.3333, 0.2531], ["O", 0.1011, 0.7776, 0.8084], ["Si", 0.5147, 0.3114, 0.8329], ["O", 0.3109, 0.4615, 0.9168], ["O", 0.6101, 0.357, 0.685], ["Si", 0.8192, 0.4946, 0.9523], ["O", 0.9661, 0.4972, 0.9645], ["O", 0.4722, 0.4958, 0.9648], ["Hf", 0.605, 0.1843, 0.777], ["O", 0.6874, 0.8718, 0.6246], ["O", 0.3486, 0.0097, 0.6711], ["O", 0.1329, 0.1733, 0.7641], ["O", 0.8329, 0.4214, 0.72], ["Hf", 0.827, 0.5403, 0.8126], ["O", 0.1604, 0.8574, 0.9635], ["Si", 0.9, 0.3482, 0.8628], ["N", 0.5719, 0.3093, 0.7489], ["O", 0.4208, 0.9928, 0.7799], ["Hf", 0.656, 0.4419, 0.8869], ["O", 0.1605, 0.3214, 0.8284], ["O", 0.9898, 0.4806, 0.6224], ["O", 0.172, 0.9335, 0.8574], ["O", 0.7545, 0.313, 0.8828], ["Hf", 0.9987, 0.5546, 0.6903], ["Si", 0.759, 0.7716, 0.8547], ["O", 0.6536, 0.3113, 0.8108], ["N", 0.8264, 0.542, 0.9174], ["O", 0.4561, 0.0623, 0.9019], ["Hf", 0.2532, 0.329, 0.7904], ["O", 0.6686, 0.3566, 0.6248], ["O", 0.2372, 0.365, 0.7156], ["O", 0.5359, 0.7229, 0.7251], ["Hf", 0.9984, 0.1305, 0.8476], ["O", 0.8652, 0.9999, 0.6708], ["O", 0.423, 0.4751, 0.764], ["O", 0.3185, 0.7457, 0.7546], ["N", 0.1243, 0.0213, 0.6991], ["Si", 0.664, 0.3983, 0.7177], ["O", 0.0511, 0.0165, 0.8198], ["O", 0.8838, 0.7454, 0.8356], ["N", 0.8128, 0.8458, 0.7155], ["O", 0.1923, 0.8663, 0.6245], ["Hf", 0.4757, 0.175, 0.9397], ["O", 0.239, 0.0578, 0.922], ["O", 0.143, 0.1702, 0.8782], ["O", 0.5207, 0.8956, 0.8549], ["O", 0.4932, 0.1683, 0.8523], ["O", 0.6656, 0.8649, 0.9632], ["Hf", 0.6688, 0.5027, 0.6518], ["Hf", 0.3129, 0.5673, 0.7277], ["O", 0.8023, 0.2213, 0.7736], ["Hf", 0.9383, 0.8508, 0.6826], ["N", 0.8577, 0.1757, 0.6261], ["Hf", 0.1922, 0.6636, 0.7905], ["Si", 0.11, 0.9524, 0.9435], ["O", 0.1452, 0.3488, 0.6252], ["O", 0.5133, 0.519, 0.6266], ["O", 0.1843, 0.3487, 0.9659], ["Si", 0.9982, 0.3456, 0.6378], ["Si", 0.341, 0.0095, 0.6369], ["O", 0.1043, 0.5424, 0.7242], ["Hf", 0.4795, 0.7197, 0.6595], ["Hf", 0.6155, 0.0763, 0.8765], ["N", 0.6678, 0.3379, 0.9628], ["Si", 0.233, 0.9482, 0.6973], ["O", 0.8533, 0.6212, 0.6784], ["Hf", 0.0943, 0.1674, 0.7231], ["Hf", 0.2568, 0.4058, 0.8759], ["O", 0.3376, 0.1511, 0.6241], ["Si", 0.0643, 0.8779, 0.8297], ["Si", 0.8417, 0.0147, 0.6371], ["O", 0.3185, 0.9578, 0.7263], ["O", 0.8228, 0.6646, 0.6251], ["O", 0.58, 0.0004, 0.7383], ["O", 0.3552, 0.7004, 0.8148], ["O", 0.963, 0.528, 0.7809], ["O", 0.1661, 0.4637, 0.7724], ["O", 0.4955, 0.323, 0.9125], ["O", 0.9742, 0.9934, 0.6239], ["O", 0.3399, 0.1689, 0.9685], ["Si", 0.5753, 0.4713, 0.7603], ["O", 0.6902, 0.5557, 0.7858], ["O", 0.8265, 0.6437, 0.9665], ["Si", 0.4668, 0.7354, 0.842], ["O", 0.3287, 0.634, 0.9637], ["O", 0.5861, 0.9116, 0.6777], ["O", 0.8137, 0.1482, 0.9646], ["O", 0.0475, 0.3683, 0.8771], ["O", 0.0257, 0.0079, 0.9648], ["O", 0.8258, 0.1798, 0.85], ["Si", 0.6552, 0.6852, 0.7123], ["Si", 0.3248, 0.4863, 0.9506], ["N", 0.7293, 0.6744, 0.8858], ["O", 0.6784, 0.0276, 0.9148], ["O", 0.5271, 0.0159, 0.9633], ["O", 0.3216, 0.6294, 0.6868], ["O", 0.3731, 0.6065, 0.864], ["O", 0.6546, 0.4727, 0.8438], ["O", 0.6155, 0.7276, 0.8353], ["O", 0.8421, 0.9398, 0.8621], ["O", 0.3582, 0.6883, 0.6248], ["O", 0.6154, 0.6481, 0.6769], ["Hf", 0.956, 0.3794, 0.7521], ["O", 0.9072, 0.1725, 0.7227], ["Si", 0.4112, 0.9219, 0.7486], ["Si", 0.8496, 0.7044, 0.9109], ["Si", 0.6757, 0.0112, 0.9489], ["O", 0.4044, 0.288, 0.8066], ["O", 0.9817, 0.852, 0.9204], ["O", 0.1111, 0.7796, 0.6895], ["O", 0.4057, 0.3328, 0.8616], ["Hf", 0.7193, 0.9785, 0.7105], ["N", 0.6548, 0.5474, 0.7282], ["Hf", 0.3068, 0.1132, 0.8792], ["O", 0.4811, 0.0058, 0.6236], ["O", 0.9295, 0.4788, 0.8415], ["O", 0.9951, 0.3863, 0.6707]]}, "structure_after_r2scan": {"lattice_angstrom": [[9.228, 5.328, 0.0], [-9.228, 5.328, 0.0], [0.0, 0.0, 46.503]], "sites_fractional": [["Si", 0.9985, 0.4998, 0.588], ["Si", 0.1702, 0.8378, 0.5892], ["Si", 0.9997, 0.9993, 0.5886], ["Si", 0.1663, 0.337, 0.5895], ["Si", 0.3366, 0.6701, 0.5902], ["Si", 0.3357, 0.1676, 0.5892], ["Si", 0.5017, 0.5045, 0.5913], ["Si", 0.6692, 0.8383, 0.5882], ["Si", 0.5001, 0.0025, 0.5882], ["Si", 0.6678, 0.337, 0.5897], ["Si", 0.833, 0.6681, 0.591], ["Si", 0.8358, 0.1691, 0.5883], ["C", 0.168, 0.6688, 0.5769], ["C", 0.3344, 0.0022, 0.5743], ["C", 0.1677, 0.1688, 0.5771], ["C", 0.3347, 0.5018, 0.5768], ["C", 0.5018, 0.8362, 0.5757], ["C", 0.5002, 0.3369, 0.5767], ["C", 0.6674, 0.6697, 0.5766], ["C", 0.835, 0.0023, 0.5747], ["C", 0.6683, 0.1694, 0.5763], ["C", 0.8339, 0.5032, 0.5758], ["C", 0.001, 0.8335, 0.5766], ["C", 0.0008, 0.3349, 0.5745], ["Si", 0.167, 0.6671, 0.5356], ["Si", 0.3334, 0.0003, 0.5347], ["Si", 0.167, 0.1671, 0.5356], ["Si", 0.3338, 0.5001, 0.5358], ["Si", 0.5002, 0.8336, 0.5352], ["Si", 0.4998, 0.3342, 0.5357], ["Si", 0.6666, 0.6668, 0.5357], ["Si", 0.8334, 0.0003, 0.5346], ["Si", 0.667, 0.1673, 0.5353], ["Si", 0.8332, 0.5007, 0.5354], ["Si", 0.9999, 0.8327, 0.5355], ["Si", 1.0, 0.3333, 0.5347], ["C", 0.1667, 0.5, 0.5217], ["C", 0.3333, 0.8333, 0.5217], ["C", 0.1667, 1.0, 0.5217], ["C", 0.3333, 0.3333, 0.5217], ["C", 0.5, 0.6667, 0.5217], ["C", 0.5, 0.1667, 0.5217], ["C", 0.6667, 0.5, 0.5217], ["C", 0.8333, 0.8333, 0.5217], ["C", 0.6667, 1.0, 0.5217], ["C", 0.8333, 0.3333, 0.5217], ["C", 0.0, 0.6667, 0.5217], ["C", 0.0, 0.1667, 0.5217], ["Si", 0.1667, 0.5, 0.481], ["Si", 0.3333, 0.8333, 0.481], ["Si", 0.1667, 1.0, 0.481], ["Si", 0.3333, 0.3333, 0.481], ["Si", 0.5, 0.6667, 0.481], ["Si", 0.5, 0.1667, 0.481], ["Si", 0.6667, 0.5, 0.481], ["Si", 0.8333, 0.8333, 0.481], ["Si", 0.6667, 1.0, 0.481], ["Si", 0.8333, 0.3333, 0.481], ["Si", 0.0, 0.6667, 0.481], ["Si", 0.0, 0.1667, 0.481], ["C", 0.1667, 0.6667, 0.4675], ["C", 0.3333, 0.0, 0.4675], ["C", 0.1667, 0.1667, 0.4675], ["C", 0.3333, 0.5, 0.4675], ["C", 0.5, 0.8333, 0.4675], ["C", 0.5, 0.3333, 0.4675], ["C", 0.6667, 0.6667, 0.4675], ["C", 0.8333, 0.0, 0.4675], ["C", 0.6667, 0.1667, 0.4675], ["C", 0.8333, 0.5, 0.4675], ["C", 0.0, 0.8333, 0.4675], ["C", 0.0, 0.3333, 0.4675], ["Si", 0.1667, 0.6667, 0.4269], ["Si", 0.3333, 0.0, 0.4269], ["Si", 0.1667, 0.1667, 0.4269], ["Si", 0.3333, 0.5, 0.4269], ["Si", 0.5, 0.8333, 0.4269], ["Si", 0.5, 0.3333, 0.4269], ["Si", 0.6667, 0.6667, 0.4269], ["Si", 0.8333, 0.0, 0.4269], ["Si", 0.6667, 0.1667, 0.4269], ["Si", 0.8333, 0.5, 0.4269], ["Si", 0.0, 0.8333, 0.4269], ["Si", 0.0, 0.3333, 0.4269], ["C", 1.0, 0.5, 0.4135], ["C", 0.1667, 0.8333, 0.4135], ["C", 0.0, 0.0, 0.4135], ["C", 0.1667, 0.3333, 0.4135], ["C", 0.3333, 0.6667, 0.4135], ["C", 0.3333, 0.1667, 0.4135], ["C", 0.5, 0.5, 0.4135], ["C", 0.6667, 0.8333, 0.4135], ["C", 0.5, 1.0, 0.4135], ["C", 0.6667, 0.3333, 0.4135], ["C", 0.8333, 0.6667, 0.4135], ["C", 0.8333, 0.1667, 0.4135], ["Si", 1.0, 0.5, 0.3727], ["Si", 0.1667, 0.8333, 0.3727], ["Si", 0.0, 0.0, 0.3727], ["Si", 0.1667, 0.3333, 0.3727], ["Si", 0.3333, 0.6667, 0.3727], ["Si", 0.3333, 0.1667, 0.3727], ["Si", 0.5, 0.5, 0.3727], ["Si", 0.6667, 0.8333, 0.3727], ["Si", 0.5, 1.0, 0.3727], ["Si", 0.6667, 0.3333, 0.3727], ["Si", 0.8333, 0.6667, 0.3727], ["Si", 0.8333, 0.1667, 0.3727], ["C", 0.1667, 0.6667, 0.3592], ["C", 0.3333, 0.0, 0.3592], ["C", 0.1667, 0.1667, 0.3592], ["C", 0.3333, 0.5, 0.3592], ["C", 0.5, 0.8333, 0.3592], ["C", 0.5, 0.3333, 0.3592], ["C", 0.6667, 0.6667, 0.3592], ["C", 0.8333, 0.0, 0.3592], ["C", 0.6667, 0.1667, 0.3592], ["C", 0.8333, 0.5, 0.3592], ["C", 0.0, 0.8333, 0.3592], ["C", 0.0, 0.3333, 0.3592], ["H", 0.1667, 0.6667, 0.3362], ["H", 0.3333, 0.0, 0.3362], ["H", 0.1667, 0.1667, 0.3362], ["H", 0.3333, 0.5, 0.3362], ["H", 0.5, 0.8333, 0.3362], ["H", 0.5, 0.3333, 0.3362], ["H", 0.6667, 0.6667, 0.3362], ["H", 0.8333, 0.0, 0.3362], ["H", 0.6667, 0.1667, 0.3362], ["H", 0.8333, 0.5, 0.3362], ["H", 0.0, 0.8333, 0.3362], ["H", 0.0, 0.3333, 0.3362], ["Si", 0.9946, 0.4964, 0.9997], ["Si", 0.1638, 0.8326, 0.999], ["Si", 0.0034, 0.9987, 0.9997], ["Si", 0.1664, 0.3312, 0.001], ["Si", 0.3302, 0.6581, 0.9986], ["Si", 0.3338, 0.1668, 0.0022], ["Si", 0.4948, 0.496, 0.9999], ["Si", 0.6662, 0.8336, 0.999], ["Si", 0.5015, 0.998, 0.0004], ["Si", 0.6641, 0.3289, 0.0], ["Si", 0.8303, 0.6608, 0.0009], ["Si", 0.8313, 0.1628, 0.9998], ["C", 0.1655, 0.6649, 0.0114], ["C", 0.3332, 0.9964, 0.0132], ["C", 0.1655, 0.1647, 0.0141], ["C", 0.3315, 0.4975, 0.0148], ["C", 0.4969, 0.8288, 0.0123], ["C", 0.5005, 0.3336, 0.0141], ["C", 0.6642, 0.6656, 0.012], ["C", 0.835, 0.9978, 0.0128], ["C", 0.6656, 0.1633, 0.0139], ["C", 0.8305, 0.496, 0.0147], ["C", 0.9978, 0.8301, 0.0133], ["C", 0.9977, 0.3305, 0.0126], ["Si", 0.1665, 0.6665, 0.0533], ["Si", 0.3335, 0.9988, 0.0541], ["Si", 0.1662, 0.1665, 0.0544], ["Si", 0.3331, 0.4997, 0.0545], ["Si", 0.4991, 0.8322, 0.0537], ["Si", 0.5004, 0.334, 0.0543], ["Si", 0.666, 0.6667, 0.0536], ["Si", 0.8339, 0.9995, 0.0538], ["Si", 0.6665, 0.1663, 0.0542], ["Si", 0.8326, 0.4989, 0.0545], ["Si", 0.9995, 0.8327, 0.054], ["Si", 0.9991, 0.3326, 0.0538], ["C", 0.1667, 0.5, 0.0676], ["C", 0.3333, 0.8333, 0.0676], ["C", 0.1667, 1.0, 0.0676], ["C", 0.3333, 0.3333, 0.0676], ["C", 0.5, 0.6667, 0.0676], ["C", 0.5, 0.1667, 0.0676], ["C", 0.6667, 0.5, 0.0676], ["C", 0.8333, 0.8333, 0.0676], ["C", 0.6667, 1.0, 0.0676], ["C", 0.8333, 0.3333, 0.0676], ["C", 0.0, 0.6667, 0.0676], ["C", 0.0, 0.1667, 0.0676], ["Si", 0.1667, 0.5, 0.1083], ["Si", 0.3333, 0.8333, 0.1083], ["Si", 0.1667, 1.0, 0.1083], ["Si", 0.3333, 0.3333, 0.1083], ["Si", 0.5, 0.6667, 0.1083], ["Si", 0.5, 0.1667, 0.1083], ["Si", 0.6667, 0.5, 0.1083], ["Si", 0.8333, 0.8333, 0.1083], ["Si", 0.6667, 1.0, 0.1083], ["Si", 0.8333, 0.3333, 0.1083], ["Si", 0.0, 0.6667, 0.1083], ["Si", 0.0, 0.1667, 0.1083], ["C", 0.1667, 0.6667, 0.1219], ["C", 0.3333, 0.0, 0.1219], ["C", 0.1667, 0.1667, 0.1219], ["C", 0.3333, 0.5, 0.1219], ["C", 0.5, 0.8333, 0.1219], ["C", 0.5, 0.3333, 0.1219], ["C", 0.6667, 0.6667, 0.1219], ["C", 0.8333, 0.0, 0.1219], ["C", 0.6667, 0.1667, 0.1219], ["C", 0.8333, 0.5, 0.1219], ["C", 0.0, 0.8333, 0.1219], ["C", 0.0, 0.3333, 0.1219], ["Si", 0.1667, 0.6667, 0.1624], ["Si", 0.3333, 0.0, 0.1624], ["Si", 0.1667, 0.1667, 0.1624], ["Si", 0.3333, 0.5, 0.1624], ["Si", 0.5, 0.8333, 0.1624], ["Si", 0.5, 0.3333, 0.1624], ["Si", 0.6667, 0.6667, 0.1624], ["Si", 0.8333, 0.0, 0.1624], ["Si", 0.6667, 0.1667, 0.1624], ["Si", 0.8333, 0.5, 0.1624], ["Si", 0.0, 0.8333, 0.1624], ["Si", 0.0, 0.3333, 0.1624], ["C", 1.0, 0.5, 0.1759], ["C", 0.1667, 0.8333, 0.1759], ["C", 0.0, 0.0, 0.1759], ["C", 0.1667, 0.3333, 0.1759], ["C", 0.3333, 0.6667, 0.1759], ["C", 0.3333, 0.1667, 0.1759], ["C", 0.5, 0.5, 0.1759], ["C", 0.6667, 0.8333, 0.1759], ["C", 0.5, 1.0, 0.1759], ["C", 0.6667, 0.3333, 0.1759], ["C", 0.8333, 0.6667, 0.1759], ["C", 0.8333, 0.1667, 0.1759], ["Si", 1.0, 0.5, 0.2166], ["Si", 0.1667, 0.8333, 0.2166], ["Si", 0.0, 0.0, 0.2166], ["Si", 0.1667, 0.3333, 0.2166], ["Si", 0.3333, 0.6667, 0.2166], ["Si", 0.3333, 0.1667, 0.2166], ["Si", 0.5, 0.5, 0.2166], ["Si", 0.6667, 0.8333, 0.2166], ["Si", 0.5, 1.0, 0.2166], ["Si", 0.6667, 0.3333, 0.2166], ["Si", 0.8333, 0.6667, 0.2166], ["Si", 0.8333, 0.1667, 0.2166], ["C", 0.1667, 0.6667, 0.2301], ["C", 0.3333, 0.0, 0.2301], ["C", 0.1667, 0.1667, 0.2301], ["C", 0.3333, 0.5, 0.2301], ["C", 0.5, 0.8333, 0.2301], ["C", 0.5, 0.3333, 0.2301], ["C", 0.6667, 0.6667, 0.2301], ["C", 0.8333, 0.0, 0.2301], ["C", 0.6667, 0.1667, 0.2301], ["C", 0.8333, 0.5, 0.2301], ["C", 0.0, 0.8333, 0.2301], ["C", 0.0, 0.3333, 0.2301], ["H", 0.1667, 0.6667, 0.2531], ["H", 0.3333, 0.0, 0.2531], ["H", 0.1667, 0.1667, 0.2531], ["H", 0.3333, 0.5, 0.2531], ["H", 0.5, 0.8333, 0.2531], ["H", 0.5, 0.3333, 0.2531], ["H", 0.6667, 0.6667, 0.2531], ["H", 0.8333, 0.0, 0.2531], ["H", 0.6667, 0.1667, 0.2531], ["H", 0.8333, 0.5, 0.2531], ["H", 0.0, 0.8333, 0.2531], ["H", 0.0, 0.3333, 0.2531], ["O", 0.0846, 0.7381, 0.8082], ["Si", 0.5136, 0.2802, 0.8324], ["O", 0.3064, 0.4478, 0.9169], ["O", 0.6116, 0.3405, 0.6846], ["Si", 0.8202, 0.4854, 0.9522], ["O", 0.9675, 0.4912, 0.9649], ["O", 0.4702, 0.4909, 0.9648], ["Hf", 0.6003, 0.1556, 0.7763], ["O", 0.6876, 0.8654, 0.6243], ["O", 0.3517, 0.0004, 0.671], ["O", 0.1298, 0.1397, 0.7634], ["O", 0.8327, 0.3982, 0.7196], ["Hf", 0.8283, 0.5143, 0.8118], ["O", 0.1578, 0.8483, 0.9636], ["Si", 0.8945, 0.3177, 0.8625], ["N", 0.5732, 0.2861, 0.7485], ["O", 0.4114, 0.967, 0.7792], ["Hf", 0.6592, 0.4219, 0.8868], ["O", 0.1561, 0.2886, 0.8271], ["O", 0.9894, 0.4726, 0.623], ["O", 0.1621, 0.8942, 0.8575], ["O", 0.7529, 0.2886, 0.8829], ["Hf", 0.0001, 0.5351, 0.6905], ["Si", 0.7532, 0.7458, 0.8542], ["O", 0.6523, 0.2829, 0.8102], ["N", 0.8322, 0.5281, 0.917], ["O", 0.4583, 0.0537, 0.9017], ["Hf", 0.25, 0.2974, 0.7894], ["O", 0.668, 0.3485, 0.6243], ["O", 0.2289, 0.3336, 0.7162], ["O", 0.5374, 0.6999, 0.7262], ["Hf", 0.9949, 0.1042, 0.8471], ["O", 0.8619, 0.9863, 0.6707], ["O", 0.4209, 0.4471, 0.7635], ["O", 0.3156, 0.7178, 0.7546], ["N", 0.1183, 0.9925, 0.6974], ["Si", 0.6648, 0.377, 0.7174], ["O", 0.0473, 0.9854, 0.8199], ["O", 0.8749, 0.7154, 0.8355], ["N", 0.8138, 0.8258, 0.7138], ["O", 0.1931, 0.8634, 0.6245], ["Hf", 0.4752, 0.1676, 0.9396], ["O", 0.2379, 0.0417, 0.9215], ["O", 0.1394, 0.1396, 0.8774], ["O", 0.5102, 0.8613, 0.857], ["O", 0.4853, 0.13, 0.8502], ["O", 0.6643, 0.857, 0.9636], ["Hf", 0.6697, 0.4898, 0.652], ["Hf", 0.3128, 0.5394, 0.7272], ["O", 0.797, 0.1928, 0.7726], ["Hf", 0.9341, 0.8297, 0.6798], ["N", 0.8588, 0.1685, 0.626], ["Hf", 0.1859, 0.6294, 0.7898], ["Si", 0.1071, 0.9412, 0.9432], ["O", 0.1476, 0.3436, 0.6248], ["O", 0.5134, 0.5186, 0.6271], ["O", 0.1815, 0.3437, 0.966], ["Si", 0.9997, 0.3365, 0.6374], ["Si", 0.3426, 0.005, 0.6368], ["O", 0.1051, 0.5183, 0.7241], ["Hf", 0.4774, 0.6906, 0.6578], ["Hf", 0.6102, 0.0501, 0.8762], ["N", 0.6682, 0.3303, 0.9629], ["Si", 0.2308, 0.9237, 0.6961], ["O", 0.8539, 0.6018, 0.6784], ["Hf", 0.0868, 0.1349, 0.7227], ["Hf", 0.2538, 0.374, 0.8768], ["O", 0.3385, 0.1472, 0.6245], ["Si", 0.0551, 0.8437, 0.8296], ["Si", 0.8407, 0.007, 0.6372], ["O", 0.3099, 0.9265, 0.7257], ["O", 0.8235, 0.6618, 0.626], ["O", 0.5734, 0.9747, 0.7382], ["O", 0.3502, 0.6764, 0.8148], ["O", 0.9584, 0.4957, 0.7802], ["O", 0.1625, 0.4333, 0.7724], ["O", 0.5045, 0.322, 0.914], ["O", 0.9742, 0.9873, 0.6239], ["O", 0.3393, 0.164, 0.9678], ["Si", 0.5749, 0.4465, 0.7603], ["O", 0.6879, 0.5287, 0.7862], ["O", 0.8245, 0.6348, 0.9659], ["Si", 0.4596, 0.7056, 0.842], ["O", 0.3266, 0.6281, 0.9635], ["O", 0.5785, 0.8785, 0.6778], ["O", 0.812, 0.141, 0.9645], ["O", 0.0413, 0.3301, 0.876], ["O", 0.0256, 0.0007, 0.9644], ["O", 0.8162, 0.1498, 0.8495], ["Si", 0.657, 0.6641, 0.7127], ["Si", 0.3223, 0.4796, 0.9506], ["N", 0.7273, 0.6523, 0.8855], ["O", 0.6755, 0.011, 0.9151], ["O", 0.5267, 0.0094, 0.9633], ["O", 0.3258, 0.5955, 0.6862], ["O", 0.3666, 0.5686, 0.8624], ["O", 0.6513, 0.4421, 0.8437], ["O", 0.6099, 0.702, 0.8348], ["O", 0.8372, 0.9141, 0.8614], ["O", 0.3545, 0.6804, 0.6248], ["O", 0.6153, 0.6259, 0.6775], ["Hf", 0.9517, 0.3472, 0.7507], ["O", 0.9043, 0.149, 0.7231], ["Si", 0.404, 0.894, 0.7484], ["Si", 0.85, 0.6882, 0.9105], ["Si", 0.6746, 0.0023, 0.9492], ["O", 0.4022, 0.2601, 0.8065], ["O", 0.9781, 0.8388, 0.9202], ["O", 0.1176, 0.7559, 0.6869], ["O", 0.4026, 0.2975, 0.8621], ["Hf", 0.7131, 0.9523, 0.71], ["N", 0.657, 0.5261, 0.7285], ["Hf", 0.2989, 0.0778, 0.8778], ["O", 0.4826, 0.003, 0.6233], ["O", 0.927, 0.4492, 0.8413], ["O", 0.9987, 0.3699, 0.6708]]}, "definitions": "The barrier for holes is the channel's valence edge less the insulator's, and that for electrons is the insulator's conduction edge less the channel's. By our own rule, the glass's valence edge passes over one filled level for every 20 anions, which in oxides usually puts it 0.2 to 0.7 eV under the highest, and with nitrogen can put it further. Its conduction edge passes over up to as many empty levels that are spread over fewer than ten atoms.", "run_times": ["r²SCAN and HSE06 on the channel's crystal (8 atoms): 8 s on 16 vCPUs (Intel Xeon).", "melt, quench and vibrations of the glass with PET-MAD, 6 runs (110 atoms): 925 to 1,493 s each on 4 vCPUs (Intel Xeon).", "r²SCAN relaxation of the glass in the DFT code, 6 runs (110 atoms): 160 to 501 s each on 16 vCPUs (AMD EPYC).", "levels of the glass in the DFT code, once with HSE06 and twice with dielectric-dependent PBE0, 6 runs (110 atoms): 530 to 707 s each on 16 vCPUs (AMD EPYC, Intel Xeon).", "melt and quench of the insulator on the channel with PET-MAD, 10 runs (284 atoms): 623 to 2,651 s each on 16 vCPUs (AMD EPYC, Intel Xeon).", "r²SCAN relaxation of the stack in the DFT code, 10 runs (380 atoms): 234 to 429 s each on 16 vCPUs (AMD EPYC, Intel Xeon)."]}